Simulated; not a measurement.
{"formula": "Eu2Co2O2SeS", "space_group": "P3m1", "property": "magnetic ground state among collinear orders", "method": {"name": "r²SCAN", "program": "dft", "known_error": "On metals of V to Ni other than oxides and halides in our tests, it told rightly whether a magnet has a net moment or is an antiferromagnet in 82 of 96, made strong magnets' net moments 14% too large on average, and gave moments to 13 of 22 that have no magnetic order. Its competing phases and elements may have used any of our builds. Put on one zero, their energies agreed within 0.13 meV per atom in nine of ten, but about one magnetic run in fifty ended in another state."}, "notes": ["The moments are spins alone, and a site's is that within a sphere whose radius is about 0.4 of its atom's shortest bond.", "A label such as Eu1 counts that element's sites, in the structure's order.", "The polarisation is averaged over about 0.1 eV.", "r²SCAN can make the volume of a compound of divalent Eu 5% too small.", "r²SCAN can give a metal moments that are too large, or that the real one lacks, and can choose the wrong order.", "r²SCAN puts the magnetic metals Cr, Fe and Co too low in energy beside many of their compounds, so this crystal's energy above the hull may be too high."], "caution": "Some of these results are doubtful; see the notes after them.", "structure": {"cell": {"a": 3.908, "c": 10.864}, "sites": [["Eu", "1a", 0, 0, 0], ["Eu", "1b", "1/3", "2/3", 0.4848], ["Co", "1c", "2/3", "1/3", 0.2534], ["Co", "1c", "2/3", "1/3", 0.7668], ["O", "1c", "2/3", "1/3", 0.4265], ["O", "1c", "2/3", "1/3", 0.939], ["Se", "1a", 0, 0, 0.6869], ["S", "1b", "1/3", "2/3", 0.1896]], "relaxed_in": "r²SCAN", "starting_structure": "a calculated one from the Open Quantum Materials Database"}, "values": {"magnetic_order": "ferrimagnetic", "kind_of_order_is_decided_in_this_method": true, "net_moment_μB_per_formula_unit": 8.0, "magnetisation_T": 0.65, "site_moments_μB": {"Eu1": 6.45, "Eu2": 6.44, "Co1": -2.13, "Co2": -2.11, "O1": -0.19, "O2": -0.18, "Se": -0.13, "S": -0.14}, "spin_polarisation_at_fermi_level_percent": 100, "whole_band_gap_of_the_insulating_spin_eV": 2.24, "list_of_orders": [{"order": "the ground state's order (spins opposed in none of the Co1–Co2 pairs at 5.33 Å, none at 5.63 Å, none of the Eu1–Eu2 pairs at 5.76 Å and all of the Co1–Eu2 pairs at 3.41 Å)", "energy_meV_per_magnetic_atom": -99}, {"order": "spins opposed in none of the Co1–Co2 pairs at 5.33 Å, all at 5.63 Å, none of the Eu1–Eu2 pairs at 5.76 Å and all of the Co1–Eu2 pairs at 3.41 Å", "energy_meV_per_magnetic_atom": -78}, {"order": "spins opposed in all of the Co1–Co2 pairs at 5.33 Å, none at 5.63 Å, all of the Eu1–Eu2 pairs at 5.76 Å and all of the Co1–Eu2 pairs at 3.41 Å", "energy_meV_per_magnetic_atom": -72}, {"order": "parallel spins", "energy_meV_per_magnetic_atom": 0}]}, "ground_state": {"method": "r²SCAN", "program": "dft", "energy_above_hull_meV_per_atom": 7}, "notes_on_the_results": {"notes": ["By their coarse meshes of k-points, the list's energies can be several meV off.", "Spins are opposed in all of the Co1–Eu2 pairs at 3.38 Å and in all of the Co2–Eu1 pairs at 3.39 Å.", "This is the lowest state found from 36 collinear starts. The list's distances and energies, per Eu or Co atom, are from rougher runs with fewer k-points, on the structure relaxed from parallel spins. With the two compared states relaxed and with the full k-points, this state lies 102 meV per Eu or Co atom below parallel spins. The list leaves out further states, from −71 up.", "It is a half-metal, with its gap in the minority spin. r²SCAN puts europium's filled 4f states too high, which often closes a gap, and then makes its magnetic order and spin polarisation unreliable. In that functional the crystal's electrons nearly fill whole bands, so the real one may well be a semiconductor."]}}